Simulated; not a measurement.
{"material": "amorphous Al₄₆Hf₂₄Si₁₇Zr₁₃ oxide", "family": "amorphous high-κ oxides", "design": {"base": "Al", "second": "Hf", "second_percent": 24, "third": "Zr", "third_percent": 13, "fourth": "Si", "fourth_percent": 17, "nitrogen": 0}, "nominal_atomic_percent": {"Al": 16.61, "Hf": 8.66, "O": 63.9, "Si": 6.14, "Zr": 4.69}, "method": "One cell of this glass, which learned potentials quenched from the melt and DFT then relaxed. One cell's values scatter about the glass's. Springs kept the hot anions from pairing. So fast a quench leaves more disorder than a real glass has, and the composition may really crystallise or unmix. VASP then calculated the cells in r²SCAN+rVV10 at one k-point, without spin. A cell counts as relaxed if no force is over 0.15 eV/Å. A learned potential proposes how the ions follow a strain or a field, and directions in which it slides are pinned. That can leave one cell's modulus a fifth too high. The moduli are Voigt's averages, an upper bound. Neighbours are counted within 1.32 times the cation's usual distance to its three nearest anions, and their means are over the cations. The mean bond length averages each kind of bond's median. The formation energy is from the elements' crystals and molecules, whose runs had their own cutoff and k-meshes, with no correction. The electrons' responses are plain r²SCAN's. The spectrum is of independent electrons on a finer mesh, with the empty bands raised by HSE06's shift. Tauc's line is fitted where α is 30,000 to 200,000 per cm, and no gap is given where it ends well below the cells' lowest transitions. The index is at 633 nm, from ε∞ in a finite field, with that spectrum's dispersion.", "check_against_measurements": {"summary": "Against measurements on dense films and bulk glasses of oxides and oxynitrides, this method's mean error, and its root-mean-square error in a change, were: density 1% low and 5% (45 cases); Young's modulus 18% low and 21% (29 cases); index 1% high and 3% (34 cases); dielectric constant κ 3% low and 37% (76 cases); Tauc gap 13% low and 23% (31 cases, and 1 with no value). Over amorphous materials of all sorts, they were 1% high and 2% for 50 bond lengths, and 1% high and 13% for 53 coordination numbers. No formation energy or thermal conductivity was compared.", "properties": {"density": {"bar": "met", "least_change_taken_as_resolved": "12%"}, "Young's modulus": {"bar": "missed, with an error in a change of 21% (23% among films), against a bar of 11% and 64% for predicting no change", "least_change_taken_as_resolved": "26%"}, "refractive index": {"bar": "missed, with an error in a change of 4.1% among films, against a bar of 3.5% and 19% for predicting no change", "least_change_taken_as_resolved": "7%"}, "dielectric constant κ": {"bar": "missed, with an error in a change of 37% (45% among films), against a bar of 15% and 90% for predicting no change", "least_change_taken_as_resolved": "57%"}, "Tauc gap": {"bar": "missed, with an error in a change of 23%, against a bar of 9% and 39% for predicting no change", "least_change_taken_as_resolved": "26%"}, "mean bond length": {"bar": "missed, with an error in a change of 2.7% among films, against a bar of 2% and 22% for predicting no change", "least_change_taken_as_resolved": "4%"}, "mean coordination number": {"bar": "missed, with an error in a change of 13% (15% among films), against a bar of 10% and 69% for predicting no change", "least_change_taken_as_resolved": "17%"}}}, "atoms_in_the_cell": {"Al": 16, "Hf": 9, "O": 64, "Si": 6, "Zr": 5}, "density_g_per_cm3": 4.961, "youngs_modulus_gpa": 132.163, "mean_coordination": 5.111, "mean_bond_length_angstrom": 1.928, "formation_energy_ev_per_atom": -3.338, "static_dielectric_constant": 10.224, "refractive_index": 1.813, "tauc_gap_ev": 5.811, "bulk_modulus_gpa": 107.425, "shear_modulus_gpa": 51.03, "electronic_dielectric_constant": 3.217, "hse06_gap_between_levels_at_gamma_ev": 5.826, "failures": [], "structure_from_the_learned_potential": {"cubic_cell_side_angstrom": 10.748, "positions_angstrom": {"Al": [[4.466, 9.217, 10.401], [0.401, 5.479, 3.908], [10.696, 7.703, 6.031], [2.078, 7.643, 0.066], [4.746, 2.643, 7.601], [10.729, 8.928, 1.907], [8.973, 7.095, 3.945], [1.783, 4.562, 10.484], [9.563, 1.959, 8.04], [2.011, 3.084, 8.192], [8.941, 3.31, 0.129], [8.655, 9.362, 6.267], [5.737, 3.264, 4.646], [1.455, 10.098, 6.313], [3.429, 0.306, 7.993], [3.791, 0.743, 4.66]], "Hf": [[4.637, 6.413, 5.401], [7.403, 5.16, 2.152], [6.821, 0.959, 6.248], [9.418, 6.626, 10.597], [10.32, 4.797, 8.159], [2.456, 3.801, 4.942], [3.034, 1.784, 0.088], [9.072, 3.646, 4.955], [0.024, 9.632, 9.075]], "O": [[9.247, 8.268, 2.587], [8.26, 10.353, 0.841], [2.809, 2.063, 4.165], [3.164, 8.878, 0.998], [3.638, 10.56, 9.703], [9.653, 2.02, 4.073], [8.837, 7.782, 5.578], [9.514, 0.433, 8.886], [6.951, 1.145, 9.601], [4.257, 7.113, 7.365], [8.47, 10.564, 4.949], [7.216, 3.27, 0.479], [1.55, 10.643, 8.031], [8.517, 1.992, 6.588], [0.254, 6.357, 7.128], [1.397, 9.167, 2.839], [0.063, 10.19, 0.437], [10.213, 9.168, 7.099], [1.463, 2.842, 9.957], [3.368, 2.015, 8.699], [6.221, 5.65, 6.26], [2.505, 6.031, 0.553], [3.922, 7.589, 9.81], [9.732, 1.955, 0.842], [3.232, 3.239, 6.733], [0.093, 7.108, 4.36], [5.801, 3.383, 8.913], [0.155, 5.255, 10.081], [8.821, 4.617, 6.682], [0.357, 7.601, 0.773], [0.362, 10.739, 5.112], [2.778, 5.772, 5.854], [5.156, 0.89, 7.399], [3.71, 9.98, 3.506], [7.3, 6.817, 3.309], [0.326, 2.875, 7.571], [2.516, 0.616, 1.596], [5.739, 8.891, 8.75], [9.044, 8.566, 9.661], [7.246, 3.752, 3.871], [6.091, 3.08, 6.41], [9.007, 3.276, 9.1], [1.669, 8.33, 6.28], [4.95, 1.992, 0.34], [5.519, 5.075, 1.676], [6.071, 9.33, 0.348], [2.936, 3.682, 0.962], [9.094, 4.846, 0.991], [7.616, 6.858, 0.769], [9.365, 5.266, 3.611], [2.1, 4.888, 8.588], [0.402, 4.14, 5.087], [3.114, 0.045, 6.146], [10.006, 10.711, 2.677], [8.712, 5.868, 8.867], [7.482, 10.095, 7.31], [4.204, 7.178, 3.319], [5.487, 1.407, 4.63], [4.44, 4.423, 4.246], [1.417, 8.017, 9.186], [5.003, 8.42, 5.331], [1.946, 5.036, 3.261], [6.065, 9.273, 3.092], [6.114, 6.191, 8.969]], "Si": [[9.85, 0.454, 4.249], [6.224, 2.444, 10.255], [5.131, 7.397, 8.708], [9.648, 0.414, 1.116], [4.775, 8.658, 3.779], [2.63, 9.898, 2.195]], "Zr": [[2.239, 6.807, 7.611], [7.34, 8.586, 1.798], [3.643, 5.257, 2.077], [7.427, 9.978, 9.503], [7.084, 4.857, 7.845]]}}, "structure_relaxed_by_dft": {"cubic_cell_side_angstrom": 10.726, "positions_angstrom": {"Al": [[4.464, 9.203, 10.374], [0.391, 5.476, 3.885], [10.672, 7.698, 6.012], [2.094, 7.627, 0.055], [4.738, 2.643, 7.593], [10.717, 8.899, 1.915], [8.939, 7.079, 3.937], [1.775, 4.543, 10.457], [9.539, 1.946, 8.027], [2.001, 3.059, 8.17], [8.945, 3.312, 0.127], [8.62, 9.333, 6.264], [5.721, 3.26, 4.633], [1.461, 10.085, 6.299], [3.434, 0.306, 7.974], [3.784, 0.748, 4.637]], "Hf": [[4.644, 6.401, 5.38], [7.399, 5.143, 2.136], [6.805, 0.957, 6.23], [9.407, 6.616, 10.576], [10.306, 4.782, 8.128], [2.438, 3.803, 4.935], [3.02, 1.772, 0.085], [9.049, 3.646, 4.942], [0.035, 9.611, 9.061]], "O": [[9.229, 8.234, 2.569], [8.25, 10.326, 0.835], [2.799, 2.066, 4.151], [3.167, 8.858, 0.998], [3.618, 10.541, 9.69], [9.615, 2.016, 4.054], [8.807, 7.76, 5.569], [9.48, 0.424, 8.878], [6.929, 1.148, 9.589], [4.252, 7.088, 7.34], [8.447, 10.536, 4.943], [7.218, 3.275, 0.484], [1.547, 10.636, 8.014], [8.491, 1.99, 6.582], [0.253, 6.347, 7.102], [1.403, 9.136, 2.852], [0.073, 10.162, 0.435], [10.182, 9.148, 7.09], [1.444, 2.824, 9.927], [3.37, 2.014, 8.688], [6.227, 5.653, 6.242], [2.504, 6.01, 0.533], [3.893, 7.577, 9.781], [9.72, 1.953, 0.848], [3.228, 3.235, 6.721], [0.088, 7.104, 4.344], [5.785, 3.378, 8.91], [0.156, 5.251, 10.051], [8.808, 4.602, 6.672], [0.374, 7.586, 0.772], [0.364, 10.726, 5.107], [2.775, 5.765, 5.832], [5.148, 0.889, 7.392], [3.717, 9.97, 3.493], [7.262, 6.806, 3.305], [0.32, 2.85, 7.543], [2.499, 0.614, 1.601], [5.712, 8.877, 8.744], [9.035, 8.539, 9.642], [7.23, 3.748, 3.865], [6.076, 3.085, 6.401], [8.988, 3.27, 9.079], [1.669, 8.321, 6.271], [4.936, 1.991, 0.365], [5.506, 5.045, 1.679], [6.064, 9.303, 0.355], [2.925, 3.668, 0.952], [9.105, 4.836, 1.0], [7.599, 6.825, 0.765], [9.332, 5.266, 3.594], [2.075, 4.865, 8.553], [0.386, 4.144, 5.077], [3.116, 0.053, 6.127], [9.991, 10.672, 2.676], [8.695, 5.851, 8.849], [7.448, 10.072, 7.3], [4.217, 7.178, 3.297], [5.474, 1.408, 4.617], [4.422, 4.418, 4.242], [1.409, 8.008, 9.163], [5.0, 8.417, 5.331], [1.936, 5.027, 3.25], [6.08, 9.291, 3.111], [6.085, 6.164, 8.967]], "Si": [[9.825, 0.452, 4.243], [6.21, 2.447, 10.252], [5.114, 7.376, 8.688], [9.635, 0.41, 1.117], [4.783, 8.653, 3.773], [2.627, 9.874, 2.196]], "Zr": [[2.232, 6.788, 7.588], [7.319, 8.561, 1.799], [3.632, 5.239, 2.064], [7.425, 9.963, 9.485], [7.072, 4.842, 7.834]]}}, "run_times": ["melt and quench on the learned potential PET-MAD-S 1.6 (with VASP's single points, to correct its pressure), 6 runs (97 to 102 atoms): 5,084 to 9,630 s each on 4 vCPUs (AMD EPYC).", "r²SCAN+rVV10 relaxation in VASP, 6 runs (97 to 102 atoms): 201 to 287 s each on 16 vCPUs (AMD EPYC, Intel Xeon).", "r²SCAN response to a field in VASP, 4 runs (97 to 102 atoms): 818 to 2,342 s each on 16 vCPUs (AMD EPYC, Intel Xeon).", "r²SCAN+rVV10 force constants in VASP, 4 runs (97 to 102 atoms): 391 to 710 s each on 16 vCPUs (AMD EPYC, Intel Xeon).", "r²SCAN+rVV10 elastic constants in VASP, 6 runs (97 to 102 atoms): 630 to 1,405 s each on 16 vCPUs (AMD EPYC, Intel Xeon).", "HSE06 levels in VASP, 4 runs (97 to 102 atoms): 121 to 175 s each on 16 vCPUs (AMD EPYC, Intel Xeon).", "r²SCAN optical spectrum in VASP, 4 runs (97 to 102 atoms): 432 to 716 s each on 16 vCPUs (AMD EPYC, Intel Xeon)."]}